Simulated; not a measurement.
{"formula": "YCrO4", "space_group": "I4_1/amd", "property": "relaxed structure and ground state", "method": {"name": "PBEsol", "program": "dft", "in_general": "The crystal is relaxed with density functional theory in a plane-wave PAW code, using PBEsol, a GGA functional, with spin. DFT starts from a learned potential's guess (PET-MAD or PET-OMat) where that lies near the starting structure, and from the starting structure too where the guess goes far. A few collinear magnetic orders are tried wherever a moment survives, and the relaxation keeps the starting symmetry unless such an order lowers it. All this is at 0 K, for perfectly ordered crystals, without zero-point energy, spin–orbit coupling, a Hubbard U or long-range dispersion forces.", "caveats": ["The ground state's runs didn't search the filling of the open d or f shell, so a state of lower energy, perhaps with a gap, may have been missed."]}, "caution": "Some of these results are doubtful; see the notes after them.", "structure": {"origin_choice": 2, "cell": {"a": 7.087, "c": 6.199}, "sites": [["Y", "4a", 0, 0.75, 0.125], ["Cr", "4b", 0, 0.25, 0.375], ["O", "16h", 0, 0.0666, 0.2005]], "relaxed_in": "PBEsol", "starting_structure": "a measured one from the Crystallography Open Database", "before_relaxation": {"space_group": "I4_1/amd", "origin_choice": 2, "cell": {"a": 7.112, "c": 6.251}, "sites": [["Y", "4a", 0, 0.75, 0.125], ["Cr", "4b", 0, 0.25, 0.375], ["O", "16h", 0, 0.068, 0.207]]}}, "values": {"volume_Å3_per_atom": 12.97, "density_g_per_cm3": 4.37, "formation_energy_eV_per_atom": -2.683, "band_gap_eV": 0.0, "magnetic_order": "ferromagnetic", "net_spin_moment_μB_per_formula_unit": 1.0, "largest_atomic_spin_moment_μB": 0.72}, "measured": ["Measured at an unlisted temperature: a = 7.112 Å and c = 6.251 Å (Comptes Rendus Hebdomadaires des Seances de l'Academie des Sciences 259, 411, 1964; COD 1008143). The relaxed volume is 1.5% smaller. In the measured cell, the relaxed fractional coordinates put every atom within 0.05 Å of its measured place."], "notes_on_the_results": {"notes": ["Relaxed YCrO₄: space group I4_1/amd, 12 atoms in the primitive cell, 12.97 Å³ per atom, 4.37 g/cm³", "Neighbours: Y has 8 O (4 at 2.29 and 4 at 2.40 Å) [distorted YO₈ triangular dodecahedron]. Cr has 4 O at 1.69 Å [CrO₄ tetrahedron, angles 100 to 114°]. O has 1 Cr at 1.69 Å and 2 Y at 2.29 and 2.40 Å. The shortest Y–Cr distance is 3.10 Å, Y–Y 3.87 Å and Cr–Cr 3.87 Å.", "Formation energy: −2.683 eV per atom, from hcp Y (space group P6_3/mmc), bcc Cr (space group Im-3m) and O₂ molecules.", "Magnetism: ferromagnetic, with a net moment of 1.00 μB per formula unit (μ₀M = 0.150 T). The moments within atomic spheres, whose radii are about 0.4 of each atom's shortest bond and so grow with it, are Cr 0.72 μB.", "This is the lowest state found from 17 collinear starts. On the structure relaxed from parallel spins, rougher runs with fewer k-points give the states these energies in meV per Cr, by the share of Cr–Cr pairs that are opposed: parallel, 0; half at 3.87 Å, all at 5.89 Å and none at 7.09 Å, +11.6; 1/4 at 3.87 Å, half at 5.89 Å and half at 7.09 Å, +12.7; half at 3.87 Å, half at 5.89 Å and all at 7.09 Å, +13.8; all at 3.87 Å, none at 5.89 Å and none at 7.09 Å, +29. The list leaves out further states, from +26 up.", "The Cr ions lie on a symmetry axis with their d level partly filled. Uniform strains that split it led to no clearly lower state, but no run started from a Jahn–Teller distortion that alternates from ion to ion. So PBEsol could have missed a gap that needs such a distortion, or an order of the orbitals or charges.", "Band gap (PBEsol): none, so it is a metal. The density of states at the Fermi level, averaged over about 0.1 eV, is 0.77 per eV per atom. Its spin polarisation is 100%, in favour of the majority spin. It is a half-metal: the minority spin has a gap of 2.69 eV, with the Fermi level 2.62 eV above the gap's lower edge."]}, "run_times": {"this_calculation": ["PBEsol single point, 18 runs: from 4 s (12 atoms, 5×5×5 k-mesh, light settings) to 15 s (24 atoms, 48 k-points, spin-polarised, light settings) on 4 vCPUs (AMD EPYC), summing to 2.1 min.", "PBEsol single point, 6 runs (spin-polarised, light settings): from 6 s (24 atoms, 64 k-points) to 18 s (48 atoms, 32 k-points) on 16 vCPUs (AMD EPYC), summing to 64 s.", "PBEsol relaxation, 3 runs (12 atoms, spin-polarised): from 9 s (576 k-points, 2 steps) to 17 s (256 k-points, 5 steps) on 16 vCPUs, summing to 36 s.", "PBEsol single point with band energies (12 atoms, 576 k-points, bands at 146 k-points, spin-polarised): 13 s on 16 vCPUs (AMD EPYC).", "PBEsol single point with band energies (12 atoms, 576 k-points, bands at 9 k-points, spin-polarised): 10 s on 4 vCPUs (AMD EPYC).", "Together these used 39 vCPU-minutes."]}}